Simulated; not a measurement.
{"formula": "Zn8Se7S", "space_group": "F-43m", "property": "point defect", "of": {"defect": "Se on S's site"}, "method": {"name": "r²SCAN supercell at one k-point, searched from several starting structures in PBEsol, corrected for its size, and set against HSE06's band edges, with the energies of the states that are stable or nearly so from a larger supercell of 128 atoms", "program": "VASP 6.6.1, with our DFT code for the band edges and the permittivity, and pydefect 0.10.1 for the correction", "known_error": "This sort of defect wasn't checked systematically, but donors' levels deeper than 0.1 eV were 0.4 eV from measured ones on average, and anion vacancies' 0.6 eV; formation energies were 0.5 eV off for Schottky and Frenkel pairs, nearly all in halides, and a like calculation of neutral oxygen vacancies was 0.8 eV off; those tests had no larger supercell."}, "notes": ["An electron that might trap itself beside it wasn't sought. Only the nearest neighbours are listed, so longer bonds may be left out. HSE06 often makes so wide a gap too narrow, by a few tenths of an eV or, in the widest, by over 2 eV, so levels may lie further from one edge or both than is given, and one just inside the true gap may be missed. The edges' error also passes into the formation energies of charged states, and of those with a shallow or localised carrier.", "The remaining notes are on the crystal's structure and ground state.", "The gap in r²SCAN is typically 20 to 30% too narrow, by our tests."], "caution": "Some of these results are doubtful; see the notes after them.", "values": {"host_band_gap_eV": 2.47, "stable_charges": [0], "transition_levels": [], "formation_energy_with_fermi_level_at_valence_band_top_eV": {"0": -0.14}, "formation_energy_with_fermi_level_in_mid_gap_eV": -0.14, "growth_for_these_energies": {"favours_the_defect": "most", "chemical_potentials_from_elements_at_0_K_eV": {"Se": 0.0, "S": -0.26}, "in_equilibrium_with": ["solid ZnSe from the Materials Project"]}}, "structure": {"cell": {"a": 11.264}, "sites": [["Zn", "16e", 0.1252, 0.1252, 0.1252], ["Zn", "16e", 0.6216, 0.6216, 0.6216], ["Se", "4a", 0, 0, 0], ["Se", "24g", 0.5006, 0.25, 0.25], ["S", "4b", 0.5, 0.5, 0.5]], "relaxed_in": "r²SCAN", "starting_structure": "an ordered model of a disordered alloy, made by putting other elements into a structure from the Materials Project or the Crystallography Open Database and relaxing it with the learned potential PET-OMat"}, "ground_state": {"method": "r²SCAN", "program": "our DFT code", "energy_above_hull_meV_per_atom": 5, "magnetic_order": "none"}, "notes_on_the_results": {"notes": ["Its formation energy is below zero at every Fermi level, so either the crystal takes up this defect in bulk, or a competing phase that would limit it isn't listed.", "Charges from +2 to −2 were calculated, in a supercell of 64 atoms whose images lie 11.3 Å apart. There, at one mean-value k-point, away from Γ, VASP relaxed 13 defect structures with PBEsol, and then, with r²SCAN, the best at each charge that the defect held. A relaxation stops, often at its first step in the second functional, once it is predicted to gain under 4 meV more in the first or 8 meV in the second, and that gain is counted. One that runs out of steps may have up to 50 meV left. The size correction (after Kumagai and Oba) uses a static permittivity of 9.4.", "Aligned by the mean electrostatic potential, HSE06's valence-band top lies 0.34 eV below r²SCAN's, and its conduction-band bottom 0.22 eV above r²SCAN's, whose gap is 1.91 eV with the supercell's settings. Unless it is said below, a deep level stays put while those edges move, so its depth changes by that edge's shift.", "With r²SCAN, VASP also relaxed the states that are stable or nearly so in a larger supercell, of 128 atoms whose images lie 15.9 Å apart, and corrected them likewise. That changed their energies by 0.00 eV at 0. The results include those changes, while the structures and any other state's energy are the first cell's. Counting from the valence-band top, the first cell alone gave no level in the gap.", "The defect is neutral at every Fermi level, with no level in the gap.", "At a charge of 0, it has 4 Zn at 2.46 Å, where S had 4 Zn at 2.37 Å.", "These energies put the crystal 5 meV per atom above its competing phases of other formulas, which is within the functional's error, so it is taken as level with them, which narrows the chemical potentials' range or fixes them."]}, "run_times": {"this_property": ["Our DFT code, r²SCAN single point (16 atoms, 3×3×3 k-mesh): 11 s on 4 vCPUs (AMD EPYC).", "Our DFT code, HSE06 single point with band energies (16 atoms, 3×3×3 k-mesh, bands at 1 k-point): 40 s on 16 vCPUs (AMD EPYC).", "Our DFT code, r²SCAN single point with band energies (16 atoms, 4×4×4 k-mesh, bands at 4 k-points): 17 s on 4 vCPUs (AMD EPYC).", "Our DFT code, r²SCAN DFPT Γ-point phonons, permittivity and Born charges with their ground state (16 atoms, 4×4×4 k-mesh, further k-points of its own for the field's response): 63 s on 16 vCPUs (AMD EPYC).", "pydefect, finite-size charge corrections, 12 runs: 1 to 3 s each on 4 vCPUs, summing to 25 s.", "Its runs, timed or not, include those on the perfect crystal, and any on an element, but not those behind its hull of competing phases."]}}